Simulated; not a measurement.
{"step": "CH3C* → CH2C* + H*", "face": "NiSi(010)", "about": "Part of a network of reactions for the thermal atomic layer deposition of NiSi on itself. The slab was cut from the crystal at rev-vdW-DF2's lattice (a = 5.156, b = 3.364, c = 5.600 Å), and is 6.7 Å thick, with its lowest 40% of atoms held and Ni and Si outermost. In rev-vdW-DF2 its surface energy is 16% above that of the lowest face that was tried, (111), at chemical potentials midway between those of the film's equilibria with its two neighbouring solids. In rev-vdW-DF2's tests of this slab with Cl, CO and an adatom, a finer k-mesh than the energies' moved an energy of adsorption by up to 0.01 eV (0.9%), a wider cell (where the site was the same) by 0.05 eV (3.9%), and more held layers by 0.03 eV (2.3%), where the percentages are of those energies' mean size. Large adsorbates in the wide cell also shift the top atoms sideways, by up to 0.5 Å, which those tests don't cover. ", "method": "Plane-wave PAW DFT in our DFT code. rev-vdW-DF2 made the structures and vibrations, from starts that learned potentials proposed, and r²SCAN+rVV10, optB88-vdW and RPBE are single points on those structures. optB88-vdW is close kin to rev-vdW-DF2, so their agreement shows little, and RPBE has no dispersion, so it binds large fragments too weakly. A star marks what is adsorbed. Each fragment is alone in its cell on a clean face, where a film that grows is crowded and rough. Energies are electronic, with no zero-point energy unless they say so. The slab is Ni40Si40, with its lowest 32 atoms held, in a cell of 1.16 nm² by 22.5 Å, with a dipole correction. Its k-mesh is 2×2 shifted for structures and 3×3 shifted for energies, which are extrapolated from a Gaussian smearing of 0.2 eV. Each energy had a search for lower electronic states. rev-vdW-DF2's also tested for a magnet, and the other methods have spin only where it found one. Wavenumbers are with the slab held still, so by the reduced mass the stretch of a bond to one of its atoms is too low, by up to about half where that atom is much the lighter. Reactants and products are each at their lowest found, and apart, from runs that aren't among those timed here. Atoms count as bonded within 1.22 times the sum of their covalent radii plus 0.1 Å, and hollows of different stacking aren't told apart.", "search": "The learned potential PET-MAD began 18 scans and 40 guesses with the bonds half made, and refined the lowest, which it also tried at 24 other places. Another learned potential climbed from 32 copies of the lowest tops. DFT tried 2 of the lowest paths, and a lower one may exist. Moves between sites and conformers are taken to be faster than the step. One calculator jumped between all these structures, which is the likely cause of any warning on its trajectory's energy.", "known_errors": ["Against 15 barriers of small molecules on Ru, Rh, Ir and NiAl, derived from measurements (three are those of functionals that match molecular beams, one of them RPBE), the mean absolute error was 0.41 eV (46% of the mean size) in rev-vdW-DF2, 0.50 (55%) in r²SCAN+rVV10, 0.35 (39%) in optB88-vdW and 0.16 (18%) in RPBE. On average rev-vdW-DF2 put the 7 from the gas 0.56 eV (77%) too low, the 5 splittings on the surface 0.29 eV (31%) too low and the 3 recombinations 0.28 eV (22%) too high. In rev-vdW-DF2, 29 differences between them of over 0.2 eV (0.87 on average) were 58% off, and 86% had the right sign. So rev-vdW-DF2 missed our pass mark (0.2 eV and 25%, with differences under 50% off and 85% right in sign). RPBE met it. Trends between faces are barely tested. No measured case had a halogen, a precursor or a large ligand, or was on Mo or a silicide.", "A random 162 steps were searched again on PET-MAD alone, about three times as hard and from another seed. In rev-vdW-DF2 its top was over 0.1 eV lower (about 14% of a typical barrier) in 24, and that much higher in 11. Only 10 of the lower ones were converged saddles that lead to the products, and those were at most 0.5 eV lower.", "As a test of the program alone, VASP made r²SCAN+rVV10 single points on the same structures for 1099 steps of smaller fragments without spin. Its barriers differed from our DFT code's by a mean 0.004 eV (0.6% of their mean size), and by at most 0.03."], "outcome": "The top is a saddle that was converged on DFT's forces, with a negative curvature along its mode. DFT relaxations from its two sides gave the structures before and after it. Those could stop at 0.05 eV/Å, so either may be a shelf and no true minimum.", "top_above_the_reactants_eV": {"rev-vdW-DF2": 0.58, "r²SCAN+rVV10": 0.55, "optB88-vdW": 0.66, "RPBE": 0.74, "range": "0.19 eV, 30% of their mean size (0.11 eV without RPBE)"}, "reaction_energy_eV": {"rev-vdW-DF2": -0.18, "r²SCAN+rVV10": -0.32, "optB88-vdW": -0.16, "RPBE": -0.02, "range": "0.30 eV, 176% of their mean size (0.16 eV without RPBE)", "signs": "too near zero to tell"}, "rates": {"about": "By transition-state theory, at kT/h over the highest in free energy of the top and the two sides, with no tunnelling, diffusion or count of equivalent paths. Where two fragments meet, a constant is per site, and is to be multiplied by both coverages. The adsorbate's atoms vibrate harmonically on a rigid slab, with imaginary modes and those under 50 cm⁻¹ raised to that, which understates the entropy of what is loosely bound.", "°C": [200, 300, 400], "forward": {"rev-vdW-DF2_zero_point_change_to_the_top_eV": -0.14, "rev-vdW-DF2_prefactor_over_the_top_at_300_°C_per_s": "2.0e+12", "log10_rate_constant_per_s": {"rev-vdW-DF2": [7.7, 8.5, 9.1], "r²SCAN+rVV10": [7.9, 8.7, 9.3], "optB88-vdW": [6.8, 7.8, 8.5], "RPBE": [5.9, 7.0, 7.8], "range": [2.0, 1.7, 1.5], "range_without_RPBE": [1.1, 0.9, 0.8]}}, "backward": {"rev-vdW-DF2_zero_point_change_to_the_top_eV": -0.04, "rev-vdW-DF2_prefactor_over_the_top_at_300_°C_per_s": "6.1e+12", "log10_rate_constant_per_s": {"rev-vdW-DF2": [5.2, 6.6, 7.5], "r²SCAN+rVV10": [3.9, 5.5, 6.6], "optB88-vdW": [4.5, 6.0, 7.0], "RPBE": [5.0, 6.4, 7.4], "range": [1.3, 1.1, 0.9], "range_without_RPBE": [1.3, 1.1, 0.9]}}}, "in_rev-vdW-DF2": {"apart": {"CH3C*": "C to 1 Ni and 2 Si", "CH2C*": "C to 1 Ni and 2 Si; C to 1 Ni", "H*": "H to 1 Si"}, "along_the_path": {"before": {"eV_against_the_top_on_the_structures_mesh": -0.59, "parting_C2–H4_Å": 1.1, "bonded": "C to 1 Ni and 2 Si"}, "top": {"eV_against_the_top_on_the_structures_mesh": 0.0, "parting_C2–H4_Å": 1.54, "bonded": "C to 1 Ni and 2 Si; C to 1 Ni; H to 1 Ni"}, "after": {"eV_against_the_top_on_the_structures_mesh": -0.16, "parting_C2–H4_Å": 2.15, "bonded": "C to 1 Ni and 2 Si; C to 1 Ni; H to 2 Ni"}}, "at_the_top": {"bonds_to_the_slab_Å": {"C1–Si(s)": [1.88, 1.91], "C1–Ni(s)": [2.2], "C2–Ni(s)": [2.15], "H4–Ni(s)": [1.63]}, "own_bonds_Å": {"C1–C2": 1.44, "C2–H3": 1.1, "C2–H5": 1.1}, "bader_charge_e": -1.46, "bader_charges_e": {"C1": -1.4, "C2": -0.11, "H3": 0.05, "H4": -0.06, "H5": 0.06}, "work_function_eV": {"clean": 5.01, "with_it": 4.65}, "d_band_centre_of_the_bonded_atoms_when_clean_eV": -1.77, "largest_move_of_a_slab_atom_Å": 0.18, "wavenumbers_cm-1": "860i 230 296 375 437 532 607 886 1037 1069 1191 1416 1450 2971 3045", "structure_Å": "C1 0.00 0.00 0.93; C2 0.89 0.61 1.88; H3 0.56 1.53 2.37; H4 1.90 1.50 1.14; H5 1.50 -0.03 2.53; Si(s) 0.49 -1.61 0.09; Si(s) -1.39 0.95 0.04; Ni(s) 2.01 0.27 0.07"}}, "run_times": ["a search for a fragment's poses with the learned potential PET-MAD (85 atoms): 294 s on 16 vCPUs (Intel Xeon).", "a search for a step's saddles with the learned potential PET-MAD (85 atoms): 328 s on 16 vCPUs (Intel Xeon).", "rev-vdW-DF2 search for a saddle and its ends in our DFT code, with the learned potential PET-MAD choosing the steps (85 atoms): 507 s on 16 vCPUs (AMD EPYC).", "rev-vdW-DF2 relaxation of a slab in our DFT code (80 atoms): 40 s on 16 vCPUs (Intel Xeon).", "rev-vdW-DF2 single point on a slab in our DFT code, with a search for lower electronic states, 3 runs (80 to 85 atoms): 25 to 702 s each on 16 vCPUs (AMD EPYC, Intel Xeon).", "r²SCAN+rVV10 single point on a slab in our DFT code, with a search for lower electronic states, 2 runs (80 to 85 atoms): 179 to 243 s each on 16 vCPUs (AMD EPYC, Intel Xeon).", "optB88-vdW single point on a slab in our DFT code, with a search for lower electronic states, 2 runs (80 to 85 atoms): 48 to 192 s each on 16 vCPUs (Intel Xeon).", "RPBE single point on a slab in our DFT code, with a search for lower electronic states, 2 runs (80 to 85 atoms): 28 to 32 s each on 16 vCPUs (AMD EPYC).", "searches for saddles and their ends with a learned potential, and not DFT (85 atoms): 22 s on one shared H100.", "rev-vdW-DF2 force constants of an adsorbate by finite differences in our DFT code (85 atoms): 449 s on 16 vCPUs (AMD EPYC)."]}